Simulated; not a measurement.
{"step": "Ni(Cp)* → Ni(cyclo[CCHCHCHCH])* + H*", "abbreviations": {"Cp": "cyclopentadienyl, C5H5"}, "face": "Ni(111)", "about": "Part of a network of reactions for the thermal atomic layer deposition of Ni on itself. The slab was cut from the crystal at rev-vdW-DF2's lattice (a = 3.497 Å), and is 6.1 Å thick, with its lowest 50% of atoms held. It's a magnet in rev-vdW-DF2, with up to 0.7 μB on an atom, and the learned potentials that proposed its structures take no spin. In rev-vdW-DF2's tests of this slab with Cl, CO and an adatom, a finer k-mesh than the energies' moved an energy of adsorption by up to 0.01 eV (0.8%), a wider cell (where the site was the same) by 0.007 eV (0.4%), and more held layers by 0.01 eV (0.6%), where the percentages are of those energies' mean size. r²SCAN+rVV10 makes the clean slab a stronger magnet than rev-vdW-DF2 does (0.81 μB an atom against 0.65), and can stand apart on it: counted from CH₄ and H₂, it puts a C atom 0.48 eV higher, against at most 0.13 on the pure metals without spin.", "method": "Plane-wave PAW DFT in our DFT code. rev-vdW-DF2 made the structures and vibrations, from starts that learned potentials proposed, and r²SCAN+rVV10, optB88-vdW and RPBE are single points on those structures. optB88-vdW is close kin to rev-vdW-DF2, so their agreement shows little, and RPBE has no dispersion, so it binds large fragments too weakly. A star marks what is adsorbed. Each fragment is alone in its cell on a clean face, where a film that grows is crowded and rough. Energies are electronic, with no zero-point energy unless they say so. The slab is Ni64, with its lowest 32 atoms held, in a cell of 0.85 nm² by 22.5 Å, with a dipole correction. Its k-mesh is 2×2 shifted for structures and 3×3 shifted for energies, which are extrapolated from a Gaussian smearing of 0.2 eV. Each energy had a search for lower electronic states. rev-vdW-DF2's also tested for a magnet, and the other methods have spin only where it found one. Wavenumbers are with the slab held still, so by the reduced mass the stretch of a bond to one of its atoms is too low, by up to about half where that atom is much the lighter. Reactants and products are each at their lowest found, and apart, from runs that aren't among those timed here. Atoms count as bonded within 1.22 times the sum of their covalent radii plus 0.1 Å, and hollows of different stacking aren't told apart.", "search": "The learned potential PET-MAD began 18 scans and 40 guesses with the bonds half made, and refined the lowest, which it also tried at 24 other places. Another learned potential climbed from 32 copies of the lowest tops. DFT tried 3 of the lowest paths, and a lower one may exist. Moves between sites and conformers are taken to be faster than the step. One calculator jumped between all these structures, which is the likely cause of any warning on its trajectory's energy.", "known_errors": ["Against 15 barriers of small molecules on Ru, Rh, Ir and NiAl, derived from measurements (three are those of functionals that match molecular beams, one of them RPBE), the mean absolute error was 0.41 eV (46% of the mean size) in rev-vdW-DF2, 0.50 (55%) in r²SCAN+rVV10, 0.35 (39%) in optB88-vdW and 0.16 (18%) in RPBE. On average rev-vdW-DF2 put the 7 from the gas 0.56 eV (77%) too low, the 5 splittings on the surface 0.29 eV (31%) too low and the 3 recombinations 0.28 eV (22%) too high. In rev-vdW-DF2, 29 differences between them of over 0.2 eV (0.87 on average) were 58% off, and 86% had the right sign. So rev-vdW-DF2 missed our pass mark (0.2 eV and 25%, with differences under 50% off and 85% right in sign). RPBE met it. Trends between faces are barely tested. No measured case had a halogen, a precursor or a large ligand, or was on Mo or a silicide.", "In all 26 whole reactions that were checked against tabulated enthalpies (of metal halides, carbonyls and RuO₄), all four methods put the way from the gaseous precursor to the film too far uphill, by a mean 1.6 to 1.9 eV a molecule (47% to 57% of the mean size). Their spread doesn't show this error, and how it's shared among the steps is unknown.", "A random 162 steps were searched again on PET-MAD alone, about three times as hard and from another seed. In rev-vdW-DF2 its top was over 0.1 eV lower (about 14% of a typical barrier) in 24, and that much higher in 11. Only 10 of the lower ones were converged saddles that lead to the products, and those were at most 0.5 eV lower.", "As a test of the program alone, VASP made r²SCAN+rVV10 single points on the same structures for 1099 steps of smaller fragments without spin. Its barriers differed from our DFT code's by a mean 0.004 eV (0.6% of their mean size), and by at most 0.03."], "outcome": "The top is a saddle that was converged on DFT's forces, with a negative curvature along its mode. DFT relaxations from its two sides gave the structures before and after it. Those could stop at 0.05 eV/Å, so either may be a shelf and no true minimum.", "top_above_the_reactants_eV": {"rev-vdW-DF2": 0.58, "r²SCAN+rVV10": 0.69, "optB88-vdW": 0.74, "RPBE": 1.38, "range": "0.80 eV, 94% of their mean size (0.16 eV without RPBE)"}, "reaction_energy_eV": {"rev-vdW-DF2": 0.02, "r²SCAN+rVV10": 0.0, "optB88-vdW": 0.17, "RPBE": 0.82, "range": "0.82 eV, 325% of their mean size (0.17 eV without RPBE)", "signs": "too near zero to tell"}, "rates": {"about": "By transition-state theory, at kT/h over the highest in free energy of the top and the two sides, with no tunnelling, diffusion or count of equivalent paths. Where two fragments meet, a constant is per site, and is to be multiplied by both coverages. The adsorbate's atoms vibrate harmonically on a rigid slab, with imaginary modes and those under 50 cm⁻¹ raised to that, which understates the entropy of what is loosely bound.", "°C": [200, 300, 400], "forward": {"rev-vdW-DF2_zero_point_change_to_the_top_eV": -0.21, "rev-vdW-DF2_prefactor_over_the_top_at_300_°C_per_s": "6.7e+11", "log10_rate_constant_per_s": {"rev-vdW-DF2": [7.8, 8.6, 9.1], "r²SCAN+rVV10": [6.7, 7.6, 8.3], "optB88-vdW": [6.2, 7.2, 7.9], "RPBE": [-0.7, 1.6, 3.2], "range": [8.5, 7.0, 5.9], "range_without_RPBE": [1.6, 1.4, 1.2]}}, "backward": {"rev-vdW-DF2_zero_point_change_to_the_top_eV": -0.03, "rev-vdW-DF2_prefactor_over_the_top_at_300_°C_per_s": "1.0e+13", "log10_rate_constant_per_s": {"rev-vdW-DF2": [7.2, 8.3, 9.1], "r²SCAN+rVV10": [6.0, 7.3, 8.2], "optB88-vdW": [7.2, 8.3, 9.0], "RPBE": [7.4, 8.4, 9.1], "range": [1.4, 1.1, 0.9], "range_without_RPBE": [1.2, 1.0, 0.9]}}}, "in_rev-vdW-DF2": {"apart": {"Ni(Cp)*": "Ni to 3 Ni", "Ni(cyclo[CCHCHCHCH])*": "Ni to 3 Ni; C to 1 Ni (×5)", "H*": "H to 3 Ni"}, "along_the_path": {"before": {"eV_against_the_top_on_the_structures_mesh": -0.34, "parting_C4–H5_Å": 1.17, "bonded": "Ni to 3 Ni; C to 1 Ni (×5)"}, "top": {"eV_against_the_top_on_the_structures_mesh": 0.0, "parting_C4–H5_Å": 1.77, "bonded": "Ni to 3 Ni; C to 1 Ni (×5)"}, "after": {"eV_against_the_top_on_the_structures_mesh": -0.06, "parting_C4–H5_Å": 2.35, "bonded": "Ni to 3 Ni; C to 1 Ni (×5)"}}, "at_the_top": {"bonds_to_the_slab_Å": {"Ni1–Ni(s)": [2.36, 2.37, 2.41], "C2–Ni(s)": [2.09], "C4–Ni(s)": [1.98], "C6–Ni(s)": [2.09], "C8–Ni(s)": [2.06], "C10–Ni(s)": [2.06]}, "own_bonds_Å": {"Ni1–C4": 1.82, "C2–C4": 1.48, "Ni1–H5": 1.5, "C4–C6": 1.48, "C6–C8": 1.44, "C2–C10": 1.44, "C8–C10": 1.47}, "bader_charge_e": -0.28, "bader_charges_e": {"Ni1": 0.23, "C2": -0.13, "C4": -0.19, "C6": -0.13, "C8": -0.11, "C10": -0.11}, "work_function_eV": {"clean": 5.33, "with_it": 4.59}, "d_band_centre_of_the_bonded_atoms_when_clean_eV": -1.46, "moment_of_the_cell_μB": {"clean": 41.45, "with_it": 40.28}, "largest_move_of_a_slab_atom_Å": 0.16, "wavenumbers_cm-1": "540i 84 92 96 195 198 285 298 329 361 418 565 588 743 754 755 776 839 852 937 977 1005 1037 1108 1217 1253 1310 1320 1797 3064 3065 3084 3095", "structure_Å": "Ni1 0.00 0.00 1.88; C2 1.75 2.38 2.01; H3 0.96 3.05 2.35; C4 1.57 0.92 1.94; H5 0.54 0.33 3.24; C6 2.93 0.33 2.01; H7 3.12 -0.68 2.36; C8 3.89 1.41 2.10; H9 4.89 1.30 2.53; C10 3.16 2.68 2.10; H11 3.56 3.59 2.53; Ni(s) 0.07 -1.42 -0.01; Ni(s) -1.20 0.78 -0.01; Ni(s) 1.29 0.76 -0.02; Ni(s) 2.54 2.95 0.15; Ni(s) 3.82 0.74 0.15"}}, "doubts": ["Some of these results are doubtful; see the notes after them."], "notes_on_the_results": {"doubts": ["Ni(cyclo[CCHCHCHCH])* has a ring that lies on the slab, and holds its Ni by only one carbon, so it's well on the way to splitting."]}, "run_times": ["a search for a fragment's poses with the learned potential PET-MAD (75 atoms): 596 s on 16 vCPUs (AMD EPYC).", "a search for a step's saddles with the learned potential PET-MAD (75 atoms): 513 s on 16 vCPUs (AMD EPYC).", "rev-vdW-DF2 search for a saddle and its ends in our DFT code, with the learned potential PET-MAD choosing the steps (75 atoms): 1,132 s on 16 vCPUs (Intel Xeon).", "rev-vdW-DF2 relaxation of a slab in our DFT code (64 atoms): 78 s on 16 vCPUs (AMD EPYC).", "rev-vdW-DF2 single point on a slab in our DFT code, with a search for lower electronic states, 3 runs (64 to 75 atoms): 145 to 185 s each on 16 vCPUs (AMD EPYC, Intel Xeon).", "r²SCAN+rVV10 single point on a slab in our DFT code, with a search for lower electronic states, 2 runs (64 to 75 atoms): 550 to 642 s each on 16 vCPUs (AMD EPYC, Intel Xeon).", "optB88-vdW single point on a slab in our DFT code, with a search for lower electronic states, 2 runs (64 to 75 atoms): 154 to 158 s each on 16 vCPUs (AMD EPYC).", "RPBE single point on a slab in our DFT code, with a search for lower electronic states, 2 runs (64 to 75 atoms): 268 to 316 s each on 16 vCPUs (Intel Xeon).", "searches for saddles and their ends with a learned potential, and not DFT (75 atoms): 14 s on one shared H100.", "rev-vdW-DF2 force constants of an adsorbate by finite differences in our DFT code, 2 runs (75 atoms): 617 to 1,006 s each on 16 vCPUs (AMD EPYC, Intel Xeon)."]}